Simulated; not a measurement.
{"formula": "VCrPd6", "space_group": "P4/mmm", "property": "electric field gradients and quadrupole couplings", "method": {"name": "r²SCAN", "program": "our DFT code", "known_error": "In our tests on 74 crystals, none a known magnet or with a U, 83 quadrupole couplings lay typically 10% from the measured ones, but small ones can be far off, and in four salts with nearly degenerate d orbitals Fe's Mössbauer splittings were mostly 1.6 to 3 times too large."}, "notes": ["The gradients are for atoms at rest. Vzz is the tensor's principal value of largest size. A coupling is the size of eQVzz/h, for the isotope's tabulated quadrupole moment Q (Stone, IAEA, INDC(NDS)-0833, 2021). A site's number counts its element's sites in the structure's order.", "The gradients are those of the magnetic state, whose order, uneven filling of the orbitals or slight distortion can give a site a gradient or an asymmetry that the structure's symmetry forbids. Where it makes a site's atoms differ, the largest is given. An NQR line leaves out the hyperfine field of that order, which would split it.", "The remaining notes are on the crystal's structure and ground state.", "r²SCAN can give a metal moments that are too large, or that the real one lacks, and can choose the wrong order."], "caution": "Some of these results are doubtful; see the notes after them.", "structure": {"cell": {"a": 3.877, "c": 7.812}, "sites": [["V", "1a", 0, 0, 0], ["Cr", "1b", 0, 0, 0.5], ["Pd", "1c", 0.5, 0.5, 0], ["Pd", "1d", 0.5, 0.5, 0.5], ["Pd", "4i", 0, 0.5, 0.2455]], "relaxed_in": "r²SCAN", "starting_structure": "a calculated one from the Alexandria database"}, "values": {"sites": {"V": {"Vzz_1e21_V_per_m2": -1.04, "asymmetry": 0.0, "Vzz_axis": "along c", "isotope": "51V", "quadrupole_coupling_size_MHz": 1.31, "highest_NQR_line_MHz": 0.28}, "Cr": {"Vzz_1e21_V_per_m2": -0.97, "asymmetry": 0.0, "isotope": "53Cr", "quadrupole_coupling_size_MHz": 3.51, "highest_NQR_line_MHz": 1.76}, "Pd1": {"Vzz_1e21_V_per_m2": -6.91, "asymmetry": 0.0, "isotope": "105Pd", "quadrupole_coupling_size_MHz": 110, "highest_NQR_line_MHz": 33.1}, "Pd2": {"Vzz_1e21_V_per_m2": -4.54, "asymmetry": 0.0, "isotope": "105Pd", "quadrupole_coupling_size_MHz": 72.5, "highest_NQR_line_MHz": 21.7}, "Pd3": {"Vzz_1e21_V_per_m2": -5.19, "asymmetry": 0.01, "isotope": "105Pd", "quadrupole_coupling_size_MHz": 82.8, "highest_NQR_line_MHz": 24.8}}}, "ground_state": {"method": "r²SCAN", "program": "our DFT code", "energy_above_hull_meV_per_atom": 0, "magnetic_order": "antiferromagnetic"}, "notes_on_the_results": {"notes": ["By Löwdin's projections, V's d orbitals hold 3.68 electrons, and dxy + dx²−y² − (dxz + dyz)/2 − dz² is −0.06, with z along the axis of Vzz. These counts move charge from anions to cations, so they compare only between sites with like neighbours, and to about 0.03 electron. A positive imbalance makes Vzz more positive, but uneven p orbitals, which aren't counted, often outweigh it.", "The gradient at Pd1, Pd2 and Pd3 is what is left of large parts that cancel. In our repeats of gradients over 0.3 × 10²¹ V/m² that passed our other checks, our DFT code's and VASP's sizes differed by over a quarter at 3 of 36 sites of Pd and 12 of 55 of Pt.", "At Cr, Pd1, Pd2 and Pd3, a coarser mesh of k-points may change the gradient by up to a quarter, or by 0.04 × 10²¹ V/m² where it is small."]}, "run_times": {"this_property": ["Our DFT code, r²SCAN single point with electric field gradients, 2 runs (16 atoms, spin-polarised): 34 s (392 k-points) and 56 s (768 k-points) on 16 vCPUs (AMD EPYC).", "Our DFT code, r²SCAN single point (16 atoms, 392 k-points, spin-polarised): 39 s on 16 vCPUs (AMD EPYC).", "Together these used 34 vCPU-minutes."]}}